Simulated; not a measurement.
{"formula": "Ag2ZnBi", "space_group": "P4/mmm", "property": "Bader charges", "method": {"name": "r²SCAN, with Bader's analysis of the density", "program": "our DFT code", "known_error": "In our tests on over 100 crystals, our DFT code's and VASP's mean charges of an element differed by 0.01 e in the median, and by about 0.3 e at most, in perchlorates, where our DFT code's match a calculation with all the electrons."}, "notes": ["A Bader charge is not an oxidation state: in a salt it's usually smaller, and in an alloy it also counts how the atoms share the space.", "Our own script averages the atoms' charges, and gives any maximum of the density on a bond between two like atoms of a non-metal or metalloid to those atoms.", "Electrons between the atoms, as in an electride, count as an atom's unless the density has a maximum there.", "The values leave out spin–orbit coupling."], "values": {"mean_charges_e": {"Ag": -0.19, "Zn": 0.31, "Bi": 0.07}, "mean_basin_volumes_Å3": {"Ag": 19.7, "Zn": 14.0, "Bi": 27.2}}, "structure": {"cell": {"a": 3.28, "c": 7.485}, "sites": [["Ag", "2g", 0, 0, 0.1933], ["Zn", "1c", 0.5, 0.5, 0], ["Bi", "1d", 0.5, 0.5, 0.5]], "relaxed_in": "r²SCAN", "starting_structure": "a calculated one from the Alexandria database"}, "ground_state": {"method": "r²SCAN", "program": "our DFT code", "energy_above_hull_meV_per_atom": 140, "magnetic_order": "none"}, "run_times": {"this_property": ["Our DFT code, r²SCAN single point with Bader charges (4 atoms, 2,700 k-points): 28 s on 4 vCPUs (Intel Xeon)."]}}